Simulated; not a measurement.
{"formula": "Ti3SiC2", "space_group": "P6_3/mmc", "property": "core-level shift in X-ray photoemission", "of": {"line": "Ti 2p", "reference": "titanium, in space group 194"}, "method": {"name": "r²SCAN without spin–orbit coupling, with a core electron lifted to the Fermi level on one atom in a supercell of 108 atoms, and the valence electrons relaxed (ΔSCF). Our own script subtracts the reference crystal's result", "program": "VASP 6.6.1", "known_error": "In our tests on 43 lines of metals it missed the measured shifts by 0.3 eV on average, and Pd's and Pt's in intermetallics were about 0.6 too high."}, "notes": ["The sites of Ti are numbered as the structure lists them, and a value without a site is the mean over its atoms.", "A positive shift is a higher binding energy than the reference's. The initial-state part is from the level's depth in the ground state, and the screening part is positive where the hole is screened less well than in the reference. Satellites, vibrations and surfaces are left out.", "The level's depth is from the crystal's own cell, and the screening part from two runs of the supercell with the same settings, with the hole and without. There the hole's atom is a species of its own, and the others may have softer PAW files.", "The reference was calculated at its measured structure."], "structure": {"cell": {"a": 3.067, "c": 17.68}, "sites": [["Ti", "2a", 0, 0, 0], ["Ti", "4f", "1/3", "2/3", 0.1349], ["Si", "2b", 0, 0, 0.25], ["C", "4f", "1/3", "2/3", 0.5725]], "relaxed_in": "r²SCAN", "starting_structure": "a measured one from the Crystallography Open Database"}, "values": {"binding_energy_from_the_fermi_level_eV": 454.09, "binding_energy_shift_eV": 0.29, "initial_state_part_eV": -0.04, "screening_part_eV": 0.33, "binding_energy_from_the_fermi_level_by_site_eV": {"Ti1": 454.23, "Ti2": 454.01}, "binding_energy_shift_by_site_eV": {"Ti1": 0.43, "Ti2": 0.21}, "initial_state_part_by_site_eV": {"Ti1": 0.0, "Ti2": -0.06}, "screening_part_by_site_eV": {"Ti1": 0.44, "Ti2": 0.28}, "counted_from": "the Fermi level", "reference_counted_from": "the Fermi level"}, "ground_state": {"method": "r²SCAN", "program": "our DFT code", "energy_above_hull_meV_per_atom": 0, "magnetic_order": "none"}, "run_times": {"this_property": ["VASP, r²SCAN ground state with its core levels, 2 runs: 37 s (2 atoms, 6,776 k-points) and 90 s (12 atoms, 768 k-points) on 16 vCPUs (AMD EPYC).", "VASP, r²SCAN ΔSCF core-level binding energy from a ground state and a core-hole run, 3 runs: from 8.3 min (36 atoms, 4×4×4 k-mesh) to 40 min (108 atoms, 32 k-points) on 16 vCPUs (AMD EPYC), summing to 83 min.", "Together these used 23 vCPU-hours.", "Its runs, timed or not, include those on its reference."]}}